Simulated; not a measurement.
{"film": "amorphous In–Ga–Zn oxide (In:Ga:Zn = 2:3:1)", "defect": "one added H", "series": "Added H atoms in amorphous In–Ga–Zn oxide (In:Ga:Zn = 2:3:1), from site to site", "method": "Plane-wave PAW DFT in our DFT code, at the one k-point (¼, ¼, ¼) and at the film's own fixed lattice. r²SCAN found the structures, with the middle of a smooth cutoff at 330 eV in the searches and then at 540 eV. HSE06, DD-PBE0 and HISS are single points at those structures, at 510 eV. DD-PBE0 has 1/ε∞ = 0.282 of exact exchange, by the film's calculated ε∞, and HISS is a double range-separated hybrid. An even number of electrons was relaxed without spin, and then tested for a lower magnetic state in r²SCAN, but in the hybrids only at saddles with a narrow gap. \"HSE06, relaxed\" is no single point, but has each structure converged again in HSE06. At each charge DFT relaxed starting structures about the site, and for a full shell that stayed there a learned potential proposed more. The lowest form at the site was taken, which needn't be the lowest in the cell. Where hops were searched, it then settled, step by step, into any lower minimum that it reaches with its electrons kept, either over less than 0.2 eV or, if that minimum is no hop away, by a way no higher than its lowest hop. Values are for the settled form unless they say otherwise. H was searched throughout one sphere, of radius 3.5 Å about an O, so its forms lie at different places. At +1 it's a hydroxyl. At −1 it was searched as H⁻ on metal, and separately as a hydroxyl beside two electrons that metals trap within 4.2 Å of the H, and a level takes the lower of those in each method unless it says otherwise. That second search mostly began by drawing two metals together as the O between them made way. It had no learned potential, hops or settling, so how fast its form arises is unknown, and charge 0 wasn't started from it. A hop moves an O or H by over 1.5 Å to another site, or changes what an H is bonded to. It keeps any trapped electrons at every minimum and saddle on its way, and in r²SCAN has a barrier back of at least 0.15 eV. Its barrier is r²SCAN's highest saddle over the start, with no zero-point energy or correction for images. Where it has several, those within 0.1 eV of that one were tested too, and some lower ones, as where its prefactor is large. Its rate adds the waiting time over any of them that lengthens the wait by a quarter or more in some method. An untested one may still be the slowest. A rate is along that one way, and counts no time in any minimum but the start. A hop's end may fall further. A single hop may be undone, so these aren't the activation energies of diffusion. Climbing-image nudged elastic bands (NEBs) ran towards the likeliest neighbouring minima. A saddle was sought at each hump, and any that converged was relaxed down both sides, until saddles, or NEBs with no hump, joined the two ends, or a few rounds had run. The lowest hops found are given, with each sort of end in turn. Rates are from harmonic transition-state theory with quantum modes and no thermal expansion, times Skodje and Truhlar's tunnelling factor for a parabolic barrier. A prefactor is one saddle's rate divided by exp(−barrier/kT), so it includes the zero-point energy, which the barrier leaves out. Every method's rate has r²SCAN's prefactor, in which any other mode within 15 cm⁻¹ of zero counts as 15. The modes are the whole cell's, at the lower cutoff. Structures and charges are r²SCAN's. In, Ga and Zn count as bonded to O within 2.65, 2.35 and 2.5 Å, and to H within 2.45, 2.2 and 2.25. A bond to O is broken or made if it passes that by 0.15 Å on both sides. Coordinates are in Å from the O, the vacant site, the H or the middle of two H.", "film's_making": "The film is modelled by 8 cubic, periodic and stoichiometric cells of 174 atoms, with no surface and no hydrogen of their own. A learned potential cooled each from a melt, at 10 K/ps from 1,900 to 700 K, at no pressure. r²SCAN relaxed the cells to zero pressure, though a cube keeps a shear stress of about 1 GPa, and aged them: it put a vacancy (neutral, and +2) or a proton at each O, or a hydride beside each metal atom, relaxed, undid that and relaxed again, and kept any form that was over 0.04 eV lower with no O–O or metal–metal bond. A wider search can still find lower ones. A sputtered or ALD film isn't made so, and its structure may differ.", "known_errors": "At 34 sites r²SCAN's search was repeated with twice the effort and another seed. Of their 50 lowest barriers, 37 stayed within 0.05 eV. The rest moved by a median of 24%, and three several-fold, mostly as the defect began in another form. At the full cutoff and with opposite finite differences, 12 hops' r²SCAN prefactors moved by 0.08 of a decade (root mean square; 20%), but the harmonic approximation itself wasn't tested. Converged again in cells eight times as large, in r²SCAN at the lower cutoff, 61 barriers moved by 0.10 eV (root mean square; 12% of their mean), and most where the defect rearranges the film widely. Nine more had saddles whose filled level lay over r²SCAN's conduction edge or within 0.3 eV of it, and at least four of those ionised. Even with their electrons kept at the defect, the nine fell by 25% on average (17% in HSE06 at those structures), and two by over 75%. At the same structures, 31 r²SCAN barriers differed in VASP by 0.05 eV (root mean square; 6%). Against the RPA at the same structures, 36 barriers of defects with H were on average 12% lower in r²SCAN, and 7 to 8% in HSE06 and DD-PBE0, while HISS's scattered by 12%. For 24 of bare vacancies, the root mean square difference was 5% in HSE06 and DD-PBE0, 10% in r²SCAN and 14% in HISS. ", "lab_check": "We found no measurement of single hops in a film, or of H⁻'s, so only H⁺'s long-range diffusion was tested. For H⁺ in crystalline In₂O₃, HSE06's diffusivity at 450 °C was 6 times the measured one, within our bar of 30 times, but its activation energy was 44% (0.21 eV) too high, which misses our bar of 25%. In amorphous InGaZnO₄, HSE06's diffusivity (a geometric mean of eight cells) was off from four measured ones by a factor of 12 (from the logarithms' root mean square), within the bar of 30, being about 12 times too low at 100 °C and 19 times too high at 400. Its activation energy was 54% (0.44 eV) over the slope through those four, which misses the bar of 25%, and the other methods' were 46 to 68% over. The search was widened after the first comparison, in which HSE06 had a factor of 14 and 61%. The four are from one study, by way of a later paper's figure, of films rich in H whose ratio we took to be 1:1:1, and don't lie on one line: deuterium's slope up to 200 °C is 0.89 eV, and H's from 300 °C is 1.29. In crystalline ZnO, where we set no bar as measured slopes disagree, HSE06's diffusivity at 300 °C was about 85 times two measured ones, which traps may lower. Models of films' anneals and transistors' drift that were built on like calculations have missed their tests against measurements.", "cell": {"atoms": "In24 Ga36 Zn12 O102", "side_Å": 13.04, "film's_density_g/cm³": 5.81}, "site": "cell 4, site 146, an O that was chosen at random, apart from its cell's others", "charges": [{"charge": "+1", "start": {"hydrogen_is": "a hydroxyl", "hydrogen": [{"nearest_O_Å": 0.978, "next_O_Å": 1.96, "between_those_O_Å": 2.9, "nearest_O's_metals": "Ga at 2.03 Å (5 O), Ga at 2.05 Å (6 O), Ga at 2.28 Å (6 O)", "Bader_charge_e": 0.59}]}, "search": "20 relaxations at neighbouring places, 33 NEBs and 29 saddles", "hops": [{"hop": "the proton moves to another O", "saddles_on_the_way": 1, "H_moves_Å": [1.26], "film's_change": {"furthest_move": "O by 0.55 Å", "move_over_0.5_Å": "1 O", "bonds_broken": "1 Ga–O"}, "saddle": {"its_unstable_mode_moves_most": "H", "hydrogen": [{"nearest_O_Å": 1.21, "next_O_Å": 1.23, "between_those_O_Å": 2.38, "nearest_O's_metals": "Ga at 1.98 Å (5 O), Ga at 2.01 Å (5 O), Ga at 2.07 Å (6 O)", "Bader_charge_e": 0.6}], "atoms_within_3.5_Å_of_the_moving_H_xyz": "H 0.00 0.00 0.00; O 0.15 0.02 -1.20; O -0.36 -0.52 1.06; Ga -0.45 -1.84 -0.90; Ga -1.72 0.77 -1.67; In 1.61 -0.91 1.73; O -1.92 1.83 -0.08; O 1.33 -2.31 -0.02; In -2.00 0.67 1.64; O -2.24 -1.03 -1.11; O 2.40 0.85 1.04; Ga 1.11 1.23 -2.49; O -0.56 2.21 -2.20; In -0.31 3.25 -0.09; O 2.51 1.90 -1.48", "imaginary_wavenumber_cm⁻¹": 918}, "end": {"hydrogen_is": "a hydroxyl", "hydrogen": [{"nearest_O_Å": 1.002, "next_O_Å": 1.66, "between_those_O_Å": 2.58, "nearest_O's_metals": "In at 2.14 Å (5 O), In at 2.17 Å (6 O)", "Bader_charge_e": 0.6}]}, "end_over_the_start_eV": {"r²SCAN": 0.44, "HSE06": 0.44, "DD-PBE0": 0.45, "HISS": 0.46, "HSE06, relaxed": 0.45}, "barrier_eV": {"r²SCAN": 0.6, "HSE06": 0.62, "DD-PBE0": 0.63, "HISS": 0.67, "HSE06, relaxed": 0.62}, "barrier's_range_across_methods": {"eV": 0.08, "percent_of_their_mean": 12}, "zero-point_change_eV": -0.12, "rates": {"100 °C": {"prefactor_THz": 360.0, "log10_of_the_rate_per_second": {"r²SCAN": 6.5, "HSE06": 6.2, "DD-PBE0": 6.0, "HISS": 5.5, "HSE06, relaxed": 6.2}, "range_in_decades": 1.0, "H's_rate_over_D's": 3.5}, "250 °C": {"prefactor_THz": 120.0, "log10_of_the_rate_per_second": {"r²SCAN": 8.3, "HSE06": 8.1, "DD-PBE0": 8.0, "HISS": 7.6, "HSE06, relaxed": 8.1}, "range_in_decades": 0.7, "H's_rate_over_D's": 2.6}, "400 °C": {"prefactor_THz": 72.0, "log10_of_the_rate_per_second": {"r²SCAN": 9.4, "HSE06": 9.2, "DD-PBE0": 9.1, "HISS": 8.8, "HSE06, relaxed": 9.2}, "range_in_decades": 0.6, "H's_rate_over_D's": 2.2}}}, {"hop": "the proton moves to another O", "saddles_on_the_way": 2, "H_moves_Å": [1.77], "film's_change": {"furthest_move": "Ga by 0.55 Å", "move_over_0.5_Å": "1 Ga and 1 O", "bonds_broken": "1 Ga–O", "bonds_made": "1 In–O"}, "saddle": {"its_unstable_mode_moves_most": "H", "hydrogen": [{"nearest_O_Å": 1.216, "next_O_Å": 1.31, "between_those_O_Å": 2.39, "nearest_O's_metals": "Ga at 1.92 Å (5 O), Ga at 2.00 Å (4 O), In at 2.54 Å (6 O)", "Bader_charge_e": 0.6}], "atoms_within_3.5_Å_of_the_moving_H_xyz": "H 0.00 0.00 0.00; O 0.55 1.01 -0.38; O -0.96 -0.84 -0.31; Ga -0.39 0.31 -1.90; O 1.23 -0.19 2.07; In -1.35 2.24 0.78; O -1.98 1.27 -1.50; O 2.56 -1.51 -0.26; Ga -2.91 -0.17 -0.72; Ga 2.80 -0.21 1.15; Ga 2.23 1.69 -1.21; Ga -1.60 -2.65 0.23; O 0.23 -1.14 -2.92; O -3.01 0.87 0.86; In 0.17 -1.83 2.72; O 0.22 -3.25 1.01; O -1.83 -1.94 2.14", "imaginary_wavenumber_cm⁻¹": 1366}, "end": {"hydrogen_is": "a hydroxyl", "hydrogen": [{"nearest_O_Å": 0.985, "next_O_Å": 1.77, "between_those_O_Å": 2.74, "nearest_O's_metals": "Ga at 1.91 Å (5 O), Ga at 2.02 Å (5 O)", "Bader_charge_e": 0.61}]}, "end_over_the_start_eV": {"r²SCAN": -0.03, "HSE06": -0.06, "DD-PBE0": -0.07, "HISS": -0.15, "HSE06, relaxed": -0.05}, "barrier_eV": {"r²SCAN": 0.93, "HSE06": 0.91, "DD-PBE0": 0.91, "HISS": 0.87, "HSE06, relaxed": 0.9}, "barrier's_range_across_methods": {"eV": 0.07, "percent_of_their_mean": 7}, "zero-point_change_eV": -0.09, "rates": {"100 °C": {"prefactor_THz": 490.0, "log10_of_the_rate_per_second": {"r²SCAN": 2.1, "HSE06": 2.3, "DD-PBE0": 2.4, "HISS": 3.0, "HSE06, relaxed": 2.5}, "range_in_decades": 0.9, "H's_rate_over_D's": 9.7}, "250 °C": {"prefactor_THz": 84.0, "log10_of_the_rate_per_second": {"r²SCAN": 4.9, "HSE06": 5.1, "DD-PBE0": 5.2, "HISS": 5.6, "HSE06, relaxed": 5.2}, "range_in_decades": 0.6, "H's_rate_over_D's": 3.8}, "400 °C": {"prefactor_THz": 41.0, "log10_of_the_rate_per_second": {"r²SCAN": 6.6, "HSE06": 6.8, "DD-PBE0": 6.8, "HISS": 7.1, "HSE06, relaxed": 6.9}, "range_in_decades": 0.5, "H's_rate_over_D's": 2.7}}}, {"hop": "the proton moves to another O", "saddles_on_the_way": 1, "H_moves_Å": [3.79], "film's_change": {"furthest_move": "O by 0.29 Å"}, "saddle": {"its_unstable_mode_moves_most": "H", "hydrogen": [{"nearest_O_Å": 1.197, "next_O_Å": 1.26, "between_those_O_Å": 2.43, "nearest_O's_metals": "Ga at 1.84 Å (4 O), In at 2.38 Å (6 O)", "Bader_charge_e": 0.57}], "atoms_within_3.5_Å_of_the_moving_H_xyz": "H 0.00 0.00 0.00; O -0.17 -1.08 -0.48; O -0.17 1.10 0.60; Ga -0.99 -0.40 1.62; Ga -0.30 -0.07 -2.02; O 1.14 1.11 -1.82; O 0.94 -1.00 2.09; Ga 0.74 2.50 -0.55; O -1.78 1.10 -1.70; O -2.67 0.30 0.99; Ga -2.04 2.01 0.34; Ga 2.57 -0.94 1.16; O -1.48 -2.24 1.71; In -1.44 -3.08 -0.36; O 3.32 0.69 0.64", "imaginary_wavenumber_cm⁻¹": 1012}, "end": {"hydrogen_is": "a hydroxyl", "hydrogen": [{"nearest_O_Å": 0.963, "next_O_Å": 2.49, "between_those_O_Å": 2.88, "nearest_O's_metals": "Ga at 1.88 Å (4 O), Ga at 2.30 Å (6 O), In at 2.30 Å (6 O)", "Bader_charge_e": 0.57}]}, "end_over_the_start_eV": {"r²SCAN": 0.45, "HSE06": 0.48, "DD-PBE0": 0.48, "HISS": 0.49, "HSE06, relaxed": 0.47}, "barrier_eV": {"r²SCAN": 1.26, "HSE06": 1.26, "DD-PBE0": 1.28, "HISS": 1.34, "HSE06, relaxed": 1.26}, "barrier's_range_across_methods": {"eV": 0.08, "percent_of_their_mean": 7}, "zero-point_change_eV": -0.13, "rates": {"100 °C": {"prefactor_THz": 1100.0, "log10_of_the_rate_per_second": {"r²SCAN": -1.9, "HSE06": -2.0, "DD-PBE0": -2.2, "HISS": -3.0, "HSE06, relaxed": -1.9}, "range_in_decades": 1.1, "H's_rate_over_D's": 5.0}, "250 °C": {"prefactor_THz": 300.0, "log10_of_the_rate_per_second": {"r²SCAN": 2.4, "HSE06": 2.3, "DD-PBE0": 2.1, "HISS": 1.6, "HSE06, relaxed": 2.4}, "range_in_decades": 0.8, "H's_rate_over_D's": 3.0}, "400 °C": {"prefactor_THz": 160.0, "log10_of_the_rate_per_second": {"r²SCAN": 4.8, "HSE06": 4.8, "DD-PBE0": 4.6, "HISS": 4.2, "HSE06, relaxed": 4.8}, "range_in_decades": 0.6, "H's_rate_over_D's": 2.4}}}]}, {"charge": "−1", "start": {"hydrogen_is": "H on metal", "hydrogen": [{"nearest_O_Å": 2.55, "its_metals": "Ga at 1.53 Å (3 O)", "Bader_charge_e": -0.36}]}, "search": "42 relaxations at neighbouring places, 16 NEBs and 24 saddles", "ionising": "It can give electrons to the conduction band, as it becomes a hydroxyl. In r²SCAN the lowest such way found has its top 1.21 eV over the start. That is only an upper bound, and has no rate, since the band lies well over its true edge at this k-point. That way is lower than any hop that was found at this charge, so in r²SCAN it would probably ionise first.", "hops": [{"hop": "from H on metal to a hydroxyl", "saddles_on_the_way": 1, "H_moves_Å": [1.27], "film's_change": {"furthest_move": "Zn by 0.82 Å", "move_over_0.5_Å": "1 Zn and 2 O", "bonds_broken": "1 In–O, 1 Ga–O and 1 Zn–O", "bonds_made": "1 In–O and 1 Ga–O"}, "saddle": {"its_unstable_mode_moves_most": "H", "hydrogen": [{"nearest_O_Å": 1.363, "next_O_Å": 2.4, "between_those_O_Å": 2.92, "nearest_O's_metals": "Ga at 1.98 Å (6 O), Ga at 2.00 Å (6 O), Ga at 2.32 Å (6 O)", "its_metals": "Ga at 1.77 Å (3 O)", "Bader_charge_e": 0.1}], "atoms_within_3.5_Å_of_the_moving_H_xyz": "H 0.00 0.00 0.00; O -1.22 0.61 0.05; Ga 1.10 -1.30 0.49; Ga -0.51 2.02 -1.15; O -0.42 -1.70 1.65; Ga -2.13 -1.00 0.83; O -1.65 -1.88 -0.93; O -0.54 0.73 -2.58; Ga -1.63 -0.73 -2.31; O 1.62 2.14 -1.45; In -0.13 -0.10 3.07; Ga 2.75 0.75 -1.21; O -0.08 3.16 0.28; O 3.09 0.62 0.58; O 0.88 1.65 2.70; O 2.11 -1.35 2.18; O 1.60 -3.01 -0.25; O -2.21 -0.11 2.70", "imaginary_wavenumber_cm⁻¹": 1298}, "end": {"hydrogen_is": "a hydroxyl", "hydrogen": [{"nearest_O_Å": 0.988, "next_O_Å": 2.41, "between_those_O_Å": 2.82, "nearest_O's_metals": "Ga at 2.02 Å (6 O), Ga at 2.04 Å (6 O)", "Bader_charge_e": 0.5}], "trapped_electrons": {"of_the_highest_filled_level": "Ga with 3 O has 29% (and gains 0.96 e), Ga with 4 O has 6% (and gains 0.12 e)", "closest_of_those_metals": "Ga–Ga at 2.81 Å, against 3.36 in the perfect film"}}, "end_over_the_start_eV": {"r²SCAN": 0.7, "HSE06": 0.78, "DD-PBE0": 0.86, "HISS": 1.15}, "barrier_eV": {"r²SCAN": 1.23, "HSE06": 1.32, "DD-PBE0": 1.39, "HISS": 1.6, "HSE06, relaxed": 1.34}, "barrier's_range_across_methods": {"eV": 0.37, "percent_of_their_mean": 27}, "zero-point_change_eV": -0.12, "rates": {"100 °C": {"prefactor_THz": 3300.0, "log10_of_the_rate_per_second": {"HSE06": -2.3, "DD-PBE0": -3.2, "HISS": -6.1, "HSE06, relaxed": -2.5}, "range_in_decades": 3.8, "H's_rate_over_D's": 4.6}, "250 °C": {"prefactor_THz": 770.0, "log10_of_the_rate_per_second": {"HSE06": 2.1, "DD-PBE0": 1.5, "HISS": -0.6, "HSE06, relaxed": 2.0}, "range_in_decades": 2.7, "H's_rate_over_D's": 2.4}, "400 °C": {"prefactor_THz": 440.0, "log10_of_the_rate_per_second": {"HSE06": 4.7, "DD-PBE0": 4.2, "HISS": 2.6, "HSE06, relaxed": 4.6}, "range_in_decades": 2.1, "H's_rate_over_D's": 1.9}}, "notes": ["At the saddle, in r²SCAN, the highest filled level lies over the conduction edge or within 0.3 eV of it, so in a larger cell the band may take its electrons.", "At the end, in r²SCAN, the highest filled level lies over the conduction edge or within 0.3 eV of it, so in a larger cell the band may take its electrons.", "At the end, relaxing in HSE06 led to another structure, with a move of 0.8 Å, so that has no value."]}, {"hop": "H moves among the metals", "saddles_on_the_way": 2, "H_moves_Å": [4.02], "film's_change": {"furthest_move": "O by 1.17 Å", "move_over_0.5_Å": "7 O, 2 In and 1 Ga", "bonds_broken": "4 In–O", "bonds_made": "2 In–O and 1 Ga–O"}, "saddle": {"its_unstable_mode_moves_most": "H", "hydrogen": [{"nearest_O_Å": 2.198, "its_metals": "Ga at 1.74 Å (4 O), In at 1.89 Å (5 O), Ga at 2.08 Å (5 O)", "Bader_charge_e": -0.46}], "atoms_within_3.5_Å_of_the_moving_H_xyz": "H 0.00 0.00 0.00; Ga 0.63 -1.49 -0.64; In -0.84 -0.06 1.70; Ga 1.41 1.52 0.00; O -1.04 -1.93 0.15; O 1.84 -0.02 -1.21; O -0.04 1.86 1.20; O -2.20 0.58 -1.19; O 1.66 -1.90 0.84; O 0.24 2.36 -1.44; Ga -2.76 -1.17 -0.57; O 2.66 0.95 1.37; Ga -1.24 1.76 -2.37; O -2.90 -0.38 1.39", "imaginary_wavenumber_cm⁻¹": 89}, "end": {"hydrogen_is": "H on metal", "hydrogen": [{"nearest_O_Å": 2.395, "its_metals": "In at 1.76 Å (5 O)", "Bader_charge_e": -0.39}]}, "end_over_the_start_eV": {"r²SCAN": 0.54, "HSE06": 0.58, "DD-PBE0": 0.62, "HISS": 0.86, "HSE06, relaxed": 0.57}, "barrier_eV": {"r²SCAN": 1.26, "HSE06": 1.32, "DD-PBE0": 1.39, "HISS": 1.72, "HSE06, relaxed": 1.31}, "barrier's_range_across_methods": {"eV": 0.46, "percent_of_their_mean": 33}, "zero-point_change_eV": -0.1, "rates": {"100 °C": {"prefactor_THz": 150.0, "log10_of_the_rate_per_second": {"r²SCAN": -2.9, "HSE06": -3.6, "DD-PBE0": -4.6, "HISS": -9.0, "HSE06, relaxed": -3.5}, "range_in_decades": 6.2, "H's_rate_over_D's": 1.1}, "250 °C": {"prefactor_THz": 95.0, "log10_of_the_rate_per_second": {"r²SCAN": 1.8, "HSE06": 1.3, "DD-PBE0": 0.6, "HISS": -2.6, "HSE06, relaxed": 1.3}, "range_in_decades": 4.4, "H's_rate_over_D's": 1.1}, "400 °C": {"prefactor_THz": 76.0, "log10_of_the_rate_per_second": {"r²SCAN": 4.4, "HSE06": 4.0, "DD-PBE0": 3.5, "HISS": 1.0, "HSE06, relaxed": 4.1}, "range_in_decades": 3.4, "H's_rate_over_D's": 1.1}}}]}], "note_on_the_runs": "A run of rough relaxations has up to four, with the time of all and the steps of the longest.", "run_times": ["rough r²SCAN relaxations of a search, in our DFT code (175 atoms): 329 s on 8 vCPUs (AMD EPYC).", "rough r²SCAN relaxations of a search, in our DFT code, 16 runs (175 atoms): 142 to 1,991 s each on 4 vCPUs (AMD EPYC, Intel Xeon).", "rough r²SCAN bands, with their saddles and descents, in our DFT code, 29 runs (175 atoms): 234 to 3,808 s each on 8 vCPUs (AMD EPYC, Intel Xeon).", "rough r²SCAN bands, with their saddles and descents, in our DFT code, 20 runs (175 atoms): 337 to 5,661 s each on 4 vCPUs (AMD EPYC, Intel Xeon).", "r²SCAN saddle search and single point, in our DFT code, 6 runs (175 atoms): 219 to 899 s each on 8 vCPUs (AMD EPYC, Intel Xeon).", "single points in HSE06, DD-PBE0, HISS, with the search for lower states, in our DFT code, 10 runs (175 atoms): 44 to 124 s each on one H100.", "HSE06 saddle search and single point, in our DFT code, 5 runs (175 atoms): 32 to 42 s each on one H100.", "r²SCAN relaxation and single point, in our DFT code, 5 runs (175 atoms): 182 to 480 s each on 8 vCPUs (AMD EPYC, Intel Xeon).", "HSE06 relaxation and single point, in our DFT code, 5 runs (175 atoms): 24 to 30 s each on one H100.", "the whole cell's rough r²SCAN force constants, by finite differences, in our DFT code, 7 runs (175 atoms): 196 to 232 s each on one H100."]}